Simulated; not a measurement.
{"formula": "Hf2Rh6B", "space_group": "Fm-3m", "property": "Bader charges", "method": {"name": "r²SCAN, with Bader's analysis of the density", "program": "our DFT code", "known_error": "In our tests on over 100 crystals, our DFT code's and VASP's mean charges of an element differed by 0.01 e in the median, and by about 0.3 e at most, in perchlorates, where our DFT code's match a calculation with all the electrons."}, "notes": ["A Bader charge is not an oxidation state: in a salt it's usually smaller, and in an alloy it also counts how the atoms share the space.", "Our own script averages the atoms' charges, and gives any maximum of the density on a bond between two like atoms of a non-metal or metalloid to those atoms.", "Electrons between the atoms, as in an electride, count as an atom's unless the density has a maximum there.", "The values leave out spin–orbit coupling."], "structure": {"cell": {"a": 7.987}, "sites": [["Hf", "8c", 0.25, 0.25, 0.25], ["Rh", "24e", 0.2569, 0, 0], ["B", "4a", 0, 0, 0]], "relaxed_in": "r²SCAN", "starting_structure": "a calculated one, made by putting other elements into a structure from the Materials Project or the Crystallography Open Database and relaxing it with the learned potential PET-OMat"}, "values": {"mean_charges_e": {"Hf": 1.84, "Rh": -0.64, "B": 0.19}, "mean_basin_volumes_Å3": {"Hf": 12.2, "Rh": 16.2, "B": 5.5}}, "ground_state": {"method": "r²SCAN", "program": "our DFT code", "energy_above_hull_meV_per_atom": 0, "magnetic_order": "none"}, "run_times": {"this_property": ["Our DFT code, r²SCAN single point with Bader charges (9 atoms, 9×9×9 k-mesh): 19 s on 4 vCPUs (AMD EPYC)."]}}